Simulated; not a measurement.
{"series": "Capture at the levels of N_O–Si_Al in α-Al₂O₃", "what_changes": "the charge", "about": "These values are gathered from the members' own records, and the series may have further members that aren't given here. A pair of members is compared in the methods that have both. The methods disagree on it if two put it in opposite orders, each by more than any stated margin, and it's otherwise too close to tell if one is within that margin. Signs are counted likewise. A percentage is null where the mean size is within the margin. Agreement between methods doesn't show that they're right.", "quantities": [{"quantity": "the level above the valence band, in eV", "methods_and_checks": ["DFT, in supercells of 120 to 224 sites, with the screened hybrid HSE06, r²SCAN with 1/ε∞ of exact exchange (DD-r²SCAN), the middle-range hybrid HISS and plain r²SCAN. Each has its own band edges and its own curves, along the line between the two charges' minima. A small v is a vacancy. HSE06's levels passed their lab check, missing 55 measured ones, mostly in Si, Ge and GaN, by 0.13 eV on average (10% of the gap), while HISS's and r²SCAN's failed it. HSE06's differences within a host missed by 0.14 eV, nearly their own mean size, its only three in oxides were about 0.4 eV too shallow, and no gate oxide or silicon nitride was checked."], "members": [{"member": "(+3/+2)", "note": "Its own record has further notes. It's outside the gap in r²SCAN.", "HSE06": 0.68, "DD-r²SCAN": 1.79, "HISS": 1.32, "r²SCAN": -0.11}, {"member": "(+2/+1)", "note": "Its own record has further notes. It's outside the gap in r²SCAN.", "HSE06": 0.83, "DD-r²SCAN": 1.57, "HISS": 1.29, "r²SCAN": -0.16}, {"member": "(+1/0)", "HSE06": 2.25, "DD-r²SCAN": 3.44, "HISS": 2.93, "r²SCAN": 1.52}, {"member": "(0/-1)", "note": "-1 is never the stable charge.", "HSE06": 7.75, "DD-r²SCAN": 8.75, "HISS": 8.44, "r²SCAN": 6.87}], "agreement": {"margin": 0.03, "all methods": {"on_each_pair's_order": {"agree": 5}}, "DD-r²SCAN against HSE06": {"on_each_member's_sign": {"agree": 4, "disagree": 0}, "on_each_pair's_order": {"agree": 5}, "mean_difference": 1.01, "mean_absolute_difference_as_percent_of_the_mean_size": 35.1, "mean_absolute_difference_in_changes_between_members_as_percent_of_their_mean_size": 6.5}, "HISS against HSE06": {"on_each_member's_sign": {"agree": 4, "disagree": 0}, "on_each_pair's_order": {"agree": 5, "disagree": 0}, "mean_difference": 0.617, "mean_absolute_difference_as_percent_of_the_mean_size": 21.5, "mean_absolute_difference_in_changes_between_members_as_percent_of_their_mean_size": 3.2}, "r²SCAN against HSE06": {"on_each_pair's_order": {"agree": 5}, "mean_difference": -0.847, "mean_absolute_difference_as_percent_of_the_mean_size": 29.5, "mean_absolute_difference_in_changes_between_members_as_percent_of_their_mean_size": 3.8}}}, {"quantity": "the mean of the two charges' relaxation energies, in eV", "methods_and_checks": ["DFT, in supercells of 120 to 224 sites, with the screened hybrid HSE06, r²SCAN with 1/ε∞ of exact exchange (DD-r²SCAN), the middle-range hybrid HISS and plain r²SCAN. Each has its own band edges and its own curves, along the line between the two charges' minima. A small v is a vacancy. These missed their lab check: 20 in HSE06, mostly in GaN, were too large by 0.17 eV on average (53% of their mean), as an offset and not a factor, though changes within a host were good to 28%."], "members": [{"member": "(+3/+2)", "note": "Its own record has further notes. r²SCAN's rests on an extended curve.", "HSE06": 1.66, "DD-r²SCAN": 1.86, "HISS": 1.86, "r²SCAN": 1.53}, {"member": "(+2/+1)", "note": "Its own record has further notes. r²SCAN's rests on an extended curve.", "HSE06": 3.55, "DD-r²SCAN": 3.91, "HISS": 4.08, "r²SCAN": 2.92}, {"member": "(+1/0)", "HSE06": 1.56, "DD-r²SCAN": 1.68, "HISS": 1.69, "r²SCAN": 1.47}, {"member": "(0/-1)", "note": "-1 is never the stable charge. HSE06's, DD-r²SCAN's, HISS's and r²SCAN's rest on an extended curve.", "HSE06": 2.46, "DD-r²SCAN": 2.81, "HISS": 2.82, "r²SCAN": 2.33}], "agreement": {"margin": 0.03, "all methods": {"on_each_member's_sign": {"agree": 4, "disagree": 0}, "on_each_pair's_order": {"agree": 6, "disagree": 0}}, "DD-r²SCAN against HSE06": {"on_each_member's_sign": {"agree": 4, "disagree": 0}, "on_each_pair's_order": {"agree": 6, "disagree": 0}, "mean_difference": 0.258, "mean_absolute_difference_as_percent_of_the_mean_size": 11.2, "mean_absolute_difference_in_changes_between_members_as_percent_of_their_mean_size": 12.9}, "HISS against HSE06": {"on_each_member's_sign": {"agree": 4, "disagree": 0}, "on_each_pair's_order": {"agree": 6, "disagree": 0}, "mean_difference": 0.305, "mean_absolute_difference_as_percent_of_the_mean_size": 13.2, "mean_absolute_difference_in_changes_between_members_as_percent_of_their_mean_size": 20.1}, "r²SCAN against HSE06": {"on_each_member's_sign": {"agree": 4, "disagree": 0}, "on_each_pair's_order": {"agree": 6, "disagree": 0}, "mean_difference": -0.245, "mean_absolute_difference_as_percent_of_the_mean_size": 10.6, "mean_absolute_difference_in_changes_between_members_as_percent_of_their_mean_size": 23.9}}}, {"quantity": "the classical barrier to capturing an electron, in eV, where the level is in the gap and the curves give one under 2.5", "methods_and_checks": ["DFT, in supercells of 120 to 224 sites, with the screened hybrid HSE06, r²SCAN with 1/ε∞ of exact exchange (DD-r²SCAN), the middle-range hybrid HISS and plain r²SCAN. Each has its own band edges and its own curves, along the line between the two charges' minima. A small v is a vacancy. These missed their lab check: half of 16 in HSE06 were 0.12 to 2.3 eV where the measured activation energy is under 0.09, so a high one doesn't show that the real capture is slow."], "members": [{"member": "(+3/+2)", "note": "Its own record has further notes. HSE06's is over 2.5."}, {"member": "(+2/+1)", "note": "Its own record has further notes. HSE06's, DD-r²SCAN's and HISS's rest on an extended curve."}, {"member": "(+1/0)", "note": "HSE06's is over 2.5."}, {"member": "(0/-1)", "note": "-1 is never the stable charge. HSE06's, DD-r²SCAN's, HISS's and r²SCAN's rest on an extended curve."}]}, {"quantity": "the classical barrier to capturing a hole, in eV, where the level is in the gap and the curves give one under 2.5", "methods_and_checks": ["DFT, in supercells of 120 to 224 sites, with the screened hybrid HSE06, r²SCAN with 1/ε∞ of exact exchange (DD-r²SCAN), the middle-range hybrid HISS and plain r²SCAN. Each has its own band edges and its own curves, along the line between the two charges' minima. A small v is a vacancy. These missed their lab check: half of 16 in HSE06 were 0.12 to 2.3 eV where the measured activation energy is under 0.09, so a high one doesn't show that the real capture is slow."], "members": [{"member": "(+3/+2)", "note": "Its own record has further notes.", "DD-r²SCAN": 0.0, "HISS": 0.04}, {"member": "(+2/+1)", "note": "Its own record has further notes."}, {"member": "(+1/0)", "note": "r²SCAN's rests on an extended curve.", "r²SCAN": 0.0}, {"member": "(0/-1)", "note": "-1 is never the stable charge. HSE06's is over 2.5."}]}]}